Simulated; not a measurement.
{"formula": "Co2TiAl", "space_group": "Fm-3m", "property": "relaxed structure and ground state", "method": {"name": "PBE0", "program": "dft", "in_general": "The crystal is relaxed with density functional theory in a plane-wave PAW code, using PBE0, a hybrid functional with a quarter of exact exchange, with spin. DFT starts from a learned potential's guess (PET-MAD or PET-OMat) where that lies near the starting structure, and from the starting structure too where the guess goes far. A few collinear magnetic orders are tried wherever a moment survives, and the relaxation keeps the starting symmetry unless such an order lowers it. All this is at 0 K, for perfectly ordered crystals, without zero-point energy, spin–orbit coupling, a Hubbard U or long-range dispersion forces. Here r²SCAN relaxes each crystal first and searches its magnetic orders. PBE0 then relaxes it again on a coarser k-mesh, and its energy is corrected to the usual mesh by the change that r²SCAN shows between the two. In HSE06, where we tested it, that leaves an error of about 2 meV per atom in an insulator, and up to 20 in a metal. Where both functionals give a crystal no moments and a gap of over 0.15 eV, and r²SCAN shows that the coarser mesh displaces its structure, that is corrected in the same way.", "caveats": ["In a magnetic alloy or element, PBE0 has several states of the d orbitals, and one of lower symmetry may lie below this one. In our tests in HSE06 one did in four of eight such metals, by 0.04 to 0.21 eV per atom.", "The hcp Co that was compared keeps the crystal's symmetry. In our tests in HSE06, a state of its d orbitals with lower symmetry lay up to 0.11 eV per atom below that, though still above fcc Co."]}, "notes": ["In a magnetic alloy or element, PBE0 has several states of the d orbitals, and one of lower symmetry may lie below this one. In our tests in HSE06 one did in four of eight such metals, by 0.04 to 0.21 eV per atom.", "PBE0 began from r²SCAN's result, and ran on a coarser k-mesh. Its energy is corrected to the usual mesh by the change that r²SCAN shows between the two, which in a metal leaves it uncertain by 5 to 20 meV per atom.", "The hcp Co that was compared keeps the crystal's symmetry. In our tests in HSE06, a state of its d orbitals with lower symmetry lay up to 0.11 eV per atom below that, though still above fcc Co."], "structure": {"cell": {"a": 5.876}, "sites": [["Co", "8c", 0.25, 0.25, 0.25], ["Ti", "4a", 0, 0, 0], ["Al", "4b", 0.5, 0.5, 0.5]], "relaxed_in": "PBE0", "starting_structure": "a calculated one from the Materials Project", "before_relaxation": {"space_group": "Fm-3m", "cell": {"a": 5.799}, "sites": [["Co", "8c", 0.25, 0.25, 0.25], ["Ti", "4a", 0, 0, 0], ["Al", "4b", 0.5, 0.5, 0.5]]}}, "values": {"volume_Å3_per_atom": 12.68, "density_g_per_cm3": 6.31, "band_gap_eV": 0.0, "magnetic_order": "antiferromagnetic", "net_spin_moment_μB_per_formula_unit": 0.0, "largest_atomic_spin_moment_μB": 1.55}, "notes_on_the_results": {"notes": ["Relaxed Co₂TiAl: space group Fm-3m, 4 atoms in the primitive cell, 12.68 Å³ per atom, 6.31 g/cm³", "Neighbours: Co has 4 Ti at 2.54 Å, 4 Al at 2.54 Å and 6 Co at 2.94 Å. Ti has 8 Co at 2.54 Å and 6 Al at 2.94 Å. Al has 8 Co at 2.54 Å and 6 Ti at 2.94 Å.", "Formation energy: −0.654 eV per atom, from ferromagnetic fcc Co (space group Fm-3m; PBE0 puts this form 130 meV per atom lower than hcp Co), ω-Ti (space group P6/mmm; PBE0 puts this form 12 meV per atom lower than hcp Ti) and fcc Al (space group Fm-3m).", "Magnetism: antiferromagnetic, with no net moment. Spins are opposed in 1/3 of the Co–Co pairs at 2.94 Å and in 2/3 at 4.15 Å. The spins form alternating (100) layers, 2.9 Å apart. The moments within atomic spheres, whose radii are about 0.4 of each atom's shortest bond and so grow with it, are Co ±1.55 μB. This order is the lowest that a search in r²SCAN found from nine collinear starts. In r²SCAN itself, the best order with opposed spins lies 23 meV per Co below parallel spins.", "This order strains the crystal by up to 1.9%, which is averaged out in the structure above.", "r²SCAN had relaxed the crystal to 12.31 Å³ per atom.", "Band gap (PBE0): none, so it is a metal."]}, "run_times": {"this_calculation": ["r²SCAN single point, 14 runs: from 3 s (4 atoms, 9×9×9 k-mesh, light settings) to 39 s (8 atoms, 864 k-points, spin-polarised) on 4 vCPUs, summing to 4.5 min.", "r²SCAN relaxation (4 atoms, 9×9×9 k-mesh, spin-polarised, 5 steps): 8 s on 4 vCPUs (AMD EPYC).", "r²SCAN relaxation, 3 runs (spin-polarised): from 6 s (8 atoms, 392 k-points, 6 steps) to 8 s (8 atoms, 864 k-points, 5 steps) on 16 vCPUs (AMD EPYC), summing to 22 s.", "r²SCAN single point (4 atoms, 9×9×9 k-mesh, spin-polarised, light settings): 48 s on 4 vCPUs (Intel Xeon).", "PBE0 single point, 6 runs (spin-polarised): from 31 s (4 atoms, 432 k-points) to 2.6 min (8 atoms, 216 k-points) on 16 vCPUs (AMD EPYC), summing to 7.0 min.", "PBE0 relaxation (8 atoms, 216 k-points, spin-polarised, 5 steps): 8.2 min on 16 vCPUs (AMD EPYC).", "Together these used 4.5 vCPU-hours."]}}